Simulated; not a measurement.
{"formula": "NiPt3", "space_group": "Cmmm", "property": "phonon-limited electrical resistivity", "method": {"name": "Harmonic phonons and their coupling to each spin's electrons by linear response in PBEsol, without spin–orbit coupling, and then the Boltzmann equation with the spins held in the ground state's order, whose result our own script scales to the converged plasma energies", "program": "dft", "known_error": "It leaves out magnons and disorder of the spins, and in our tests it gave 0.24 to 0.79 times the measured resistivities of seven magnets that are ordered at 300 K, and Fe's current a polarisation of 21%, against 77% measured in a film (arXiv:2412.20531)."}, "notes": ["Ni and Pt are ordered here on sites with like surroundings, over which a real sample may mix them at random. The resistivity is the ordered model's. Scattering by disorder is left out, and can far outweigh the phonons', so the disordered alloy's may be many times higher.", "The mesh of phonons stands for a supercell 14 Å wide.", "The resistivity that is given without an axis is the inverse of the conductivity's mean over directions, any mean free path is a mean too, and each plasma energy a root mean square.", "Magnons and disorder of the spins are left out. They add to the resistivity and mix the two spins' currents, the more so the nearer the ordering temperature is, which isn't calculated here. Spin–orbit coupling, which mixes the spins, is left out too, and may matter with Pt.", "A magnet's phonons are interpolated plainly, with no correction from the mesh for the Fermi surface, which can put λ a fifth or more off.", "These numbers are for spins that are held in order, which can itself make directions differ. If the real crystal orders only below 300 K, or not at all, then at 300 K its current isn't polarised, and any disordered moments may scatter more than the phonons do.", "It's in PBEsol since we don't run r²SCAN's linear response on magnets.", "The remaining notes are on the crystal's structure and ground state.", "r²SCAN can give a metal moments that are too large, or that the real one lacks, and can choose the wrong order."], "caution": "Some of these results are doubtful; see the notes after them.", "structure": {"cell": {"a": 5.435, "b": 7.715, "c": 2.751}, "sites": [["Ni", "2a", 0, 0, 0], ["Pt", "2b", 0.5, 0, 0], ["Pt", "4f", 0.25, 0.25, 0.5]], "relaxed_in": "r²SCAN", "starting_structure": "a calculated one from the Alexandria database"}, "values": {"resistivity_300K_microohm_cm": 7.2, "resistivity_by_axis_300K_microohm_cm": {"a": 7.1, "b": 8.1, "c": 6.5}, "current_weighted_mean_free_path_300K_nm": 10, "currents_spin_polarisation_towards_the_majority_percent": 37, "largest_size_of_that_polarisation_along_any_direction_percent": 43, "carriers_by_spin": {"majority": {"plasma_energy_eV": 5.2, "states_at_fermi_level_per_eV_per_atom": 0.39, "electron_phonon_coupling_lambda": 0.25, "transport_electron_phonon_coupling": 0.26}, "minority": {"plasma_energy_eV": 5.3, "states_at_fermi_level_per_eV_per_atom": 1.29, "electron_phonon_coupling_lambda": 0.54, "transport_electron_phonon_coupling": 0.58}}}, "ground_state": {"method": "r²SCAN", "program": "dft", "energy_above_hull_meV_per_atom": 10, "magnetic_order": "ferromagnetic"}, "notes_on_the_results": {"notes": ["The values aren't for the structure given, but for the one to which it relaxes again in PBEsol, where its volume is 2.4% smaller. The moments within its atoms' spheres are 18% below the ground state's, and its net moment is 1.38 μB per formula unit, against the ground state's 1.64.", "The current is shared between the spins by Ziman's formula, as if only phonons scattered, and no collision flipped a spin. Its polarisation is then +37% in the mean over directions, and runs from +31% to +43% with the direction.", "Any mean free path isn't scaled to the converged plasma energies, and its convergence wasn't checked. With an eighth of the points on the mesh for the Fermi surface, the resistivity differs by under 1%. For any spin that carries much of the current, the full mesh's density of states is within 3% of the converged one. The phonons' own mesh wasn't refined. The phonons were calculated directly at none of the wavevectors that would double the primitive cell, so an instability there could be missed.", "The remaining notes are on the crystal's structure and ground state.", "Another structure of this formula, one built by analogy with a form of CoPt₃, in space group R-3m, lies 7 meV per atom below the crystal."]}, "run_times": {"this_property": ["PBEsol single point (4 atoms, 144 k-points, spin-polarised): 9 s on 4 vCPUs (Intel Xeon).", "PBEsol relaxation (4 atoms, 704 k-points, spin-polarised, 5 steps): 31 s on 4 vCPUs (Intel Xeon).", "PBEsol relaxation (4 atoms, 3,456 k-points, spin-polarised, 4 steps): 14 s on 16 vCPUs (AMD EPYC).", "PBEsol DFPT electron–phonon coupling with its ground state and Boltzmann resistivity (4 atoms, 360 k-points, 45-point q-mesh, 9,720-point fine k- and q-mesh, spin-polarised): 19 min on 60 vCPUs (Intel Xeon).", "Together these used 19 vCPU-hours."]}}